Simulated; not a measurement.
{"formula": "Nb2NiS5", "space_group": "C2/m", "property": "electric field gradients and quadrupole couplings", "method": {"name": "r²SCAN", "program": "our DFT code", "known_error": "In our tests on 74 crystals, none a known magnet or with a U, 83 quadrupole couplings lay typically 10% from the measured ones, but small ones can be far off, and in four salts with nearly degenerate d orbitals Fe's Mössbauer splittings were mostly 1.6 to 3 times too large."}, "notes": ["The gradients are for atoms at rest. Vzz is the tensor's principal value of largest size. A coupling is the size of eQVzz/h, for the isotope's tabulated quadrupole moment Q (Stone, IAEA, INDC(NDS)-0833, 2021). A site's number counts its element's sites in the structure's order.", "The gradients are those of the magnetic state, whose order, uneven filling of the orbitals or slight distortion can give a site a gradient or an asymmetry that the structure's symmetry forbids. Where it makes a site's atoms differ, the largest is given. An NQR line leaves out the hyperfine field of that order, which would split it.", "The remaining notes are on the crystal's structure and ground state.", "Without a U, r²SCAN can turn an insulating sulfide or selenide with moments into a metal, as r²SCAN did GaV₄S₈ in our tests, though most such metals had no gap in HSE06 either.", "r²SCAN can give a metal moments that are too large, or that the real one lacks, and can choose the wrong order."], "caution": "Some of these results are doubtful; see the notes after them.", "structure": {"cell": {"a": 12.15, "b": 3.293, "c": 15.049, "beta": 104}, "sites": [["Ni", "2a", 0, 0, 0], ["Ni", "2c", 0, 0, 0.5], ["Nb", "4i", 0.1469, 0, 0.3752], ["Nb", "4i", 0.4284, 0, 0.8236], ["S", "4i", 0.0781, 0, 0.8834], ["S", "4i", 0.1662, 0, 0.0983], ["S", "4i", 0.2531, 0, 0.7004], ["S", "4i", 0.3603, 0, 0.4925], ["S", "4i", 0.495, 0, 0.313]], "relaxed_in": "r²SCAN", "starting_structure": "a guess, made by putting other elements into another crystal's structure, and relaxing or resizing it with learned potentials"}, "values": {"sites": {"Ni1": {"Vzz_1e21_V_per_m2": -7.1, "asymmetry": 0.14, "isotope": "61Ni", "quadrupole_coupling_size_MHz": 27.8, "highest_NQR_line_MHz": 13.9}, "Ni2": {"Vzz_1e21_V_per_m2": -8.56, "asymmetry": 0.12, "isotope": "61Ni", "quadrupole_coupling_size_MHz": 33.5, "highest_NQR_line_MHz": 16.8}, "Nb1": {"Vzz_1e21_V_per_m2": -1.96, "asymmetry": 0.86, "Vzz_axis": "at 42° to its shortest bond (to S)", "isotope": "93Nb", "quadrupole_coupling_size_MHz": 15.2, "highest_NQR_line_MHz": 2.37}, "Nb2": {"Vzz_1e21_V_per_m2": 7.56, "asymmetry": 0.88, "Vzz_axis": "at 41° to its shortest bond (to S)", "isotope": "93Nb", "quadrupole_coupling_size_MHz": 58.5, "highest_NQR_line_MHz": 9.11}, "S1": {"Vzz_1e21_V_per_m2": 6.17, "asymmetry": 0.6, "isotope": "33S", "quadrupole_coupling_size_MHz": 10.4, "highest_NQR_line_MHz": 5.47}, "S2": {"Vzz_1e21_V_per_m2": 6.49, "asymmetry": 0.53, "isotope": "33S", "quadrupole_coupling_size_MHz": 10.9, "highest_NQR_line_MHz": 5.69}, "S3": {"Vzz_1e21_V_per_m2": -4.05, "asymmetry": 0.35, "isotope": "33S", "quadrupole_coupling_size_MHz": 6.8, "highest_NQR_line_MHz": 3.47}, "S4": {"Vzz_1e21_V_per_m2": -2.42, "asymmetry": 0.4, "isotope": "33S", "quadrupole_coupling_size_MHz": 4.06, "highest_NQR_line_MHz": 2.08}, "S5": {"Vzz_1e21_V_per_m2": 2.59, "asymmetry": 0.79, "isotope": "33S", "quadrupole_coupling_size_MHz": 4.35, "highest_NQR_line_MHz": 2.39}}}, "ground_state": {"method": "r²SCAN", "program": "our DFT code", "energy_above_hull_meV_per_atom": 45, "magnetic_order": "antiferromagnetic", "kind_of_order_is_decided_in_this_method": false}, "notes_on_the_results": {"notes": ["By Löwdin's projections, Nb1's d orbitals hold 4.04 electrons, and dxy + dx²−y² − (dxz + dyz)/2 − dz² is −0.12, with z along the axis of Vzz; Nb2's d orbitals hold 4.00 electrons, and dxy + dx²−y² − (dxz + dyz)/2 − dz² is +0.14, with z along the axis of Vzz. These counts move charge from anions to cations, so they compare only between sites with like neighbours, and to about 0.03 electron. A positive imbalance makes Vzz more positive, but uneven p orbitals, which aren't counted, often outweigh it.", "The gradient at Ni1 and Ni2 is less sure than the known error says. In our repeats of gradients over 0.3 × 10²¹ V/m² that passed our other checks, our DFT code's and VASP's sizes differed by over a quarter at 17 of 48 sites of Ni and 12 of 44 of Ir, against 4% of all others.", "At Ni1, Ni2, S1, S2, S3, S4 and S5, a coarser mesh of k-points may change the gradient by up to a quarter, or by 0.04 × 10²¹ V/m² where it is small.", "Where the asymmetry is near 1, Vzz's sign and axis say little.", "The remaining notes are on the crystal's structure and ground state.", "Another structure of this formula, one built by analogy with a form of Ta₂NiS₅, in space group Cmcm, lies 20 meV per atom below the crystal.", "The magnetic order is undecided, since the lowest states are too close to rank with confidence."]}, "run_times": {"this_property": ["Our DFT code, r²SCAN single point with electric field gradients, 2 runs (32 atoms, spin-polarised): 3.9 min (120 k-points) and 8.5 min (192 k-points) on 16 vCPUs (Intel Xeon).", "Our DFT code, r²SCAN single point (32 atoms, 192 k-points, spin-polarised): 5.7 min on 16 vCPUs (Intel Xeon).", "Together these used 4.8 vCPU-hours."]}}